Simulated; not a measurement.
{"formula": "AlB", "space_group": "R3m", "property": "relaxed structure and formation energy", "method": {"name": "r²SCAN", "program": "dft", "known_error": "On alloys and other crystals with few anions or none in our tests, it missed measured formation enthalpies by 0.05 eV per atom and volumes by 1.5% on average. Its competing phases and elements may have used one too. Put on one zero, their energies agreed within 0.13 meV per atom in nine of ten, but about one magnetic run in fifty ended in another state."}, "notes": ["The hull is built from a list of measured and predicted phases of these elements, in the same method. Most of those were relaxed by a learned potential and then loosely by DFT, which in a few left the potential's cell as it was.", "The states at the Fermi level are averaged over about 0.1 eV.", "A label such as Al1 counts that element's sites, in the structure's order.", "The formation energy is relative to fcc Al and α-rhombohedral B.", "Our list of phases has no other structure of this formula, so none was compared."], "structure": {"cell": {"a": 2.997, "c": 17.12}, "sites": [["Al", "3a", 0, 0, 0], ["Al", "3a", 0, 0, 0.4617], ["B", "3a", 0, 0, 0.2232], ["B", "3a", 0, 0, 0.8769]], "relaxed_in": "r²SCAN", "before_relaxation": {"source": "a calculated one from the Alexandria database", "space_group": "Cm", "cell": {"a": 5.212, "b": 3.014, "c": 6.076, "beta": 108.37}, "sites": [["Al", "2a", 0, 0, 0], ["Al", "2a", 0.4606, 0, 0.3873], ["B", "2a", 0.2299, 0, 0.6693], ["B", "2a", 0.8836, 0, 0.6319]]}}, "values": {"formation_energy_eV_per_atom": 0.05, "energy_above_hull_meV_per_atom": 97, "cohesive_energy_eV_per_atom": 4.84, "band_gap_eV": 0.0, "states_at_fermi_level_per_eV_per_atom": 0.17, "unenhanced_sommerfeld_coefficient_mJ_per_K2_per_mol_of_atoms": 0.4, "density_g_per_cm3": 2.83, "volume_Å3_per_atom": 11.1, "magnetic_order": "none", "dimensions_of_bonding": 3, "is_polar": true, "nearest_neighbours_Å": {"B–B": 1.74, "Al–B": 2.11}, "neighbours": {"Al1": "4 B (1 at 2.11 and 3 at 2.56 Å) and 3 Al at 2.80 Å [AlB₄, all to one side, with angles of 43 and 72°]", "Al2": "6 B (3 at 2.23 and 3 at 2.37 Å) and 3 Al at 2.80 Å", "B1": "3 B at 1.74 Å and 6 Al (3 at 2.37 and 3 at 2.56 Å)", "B2": "3 B at 1.74 Å and 4 Al (1 at 2.11 and 3 at 2.23 Å)"}, "lowest_mixture_of_other_formulas": [{"formula": "Al23B50", "space_group": "P-1", "share_of_atoms": 0.73, "formation_energy_eV_per_atom": -0.065, "structure_is_from": "the Materials Project"}, {"formula": "Al", "share_of_atoms": 0.27}], "energy_above_that_mixture_meV_per_atom": 97}, "notes_on_the_results": {"notes": ["DFT reaches this structure both by itself and after a learned potential has taken the relaxation's first steps. No distortion of lower symmetry was looked for, except any that an order of spins or orbitals brings, so the crystal may be unstable against one.", "The crystal's relaxation began in space group Cm with 4 atoms in the primitive cell, and ended within 0.03 Å of the higher symmetry of space group R3m.", "No moments survive from a start with parallel spins."]}, "run_times": {"relaxation_and_ground_state": ["The learned potential PET-MAD, first guess at the structure, which DFT may not use (4 atoms): 11 s on 4 vCPUs (AMD EPYC).", "r²SCAN single point, 4 runs (4 atoms): from 4 s (722 k-points, light settings) to 9 s (722 k-points, spin-polarised, light settings) on 4 vCPUs, summing to 26 s.", "r²SCAN relaxation, 2 runs (4 atoms): 6 s (300 k-points, 6 steps) and 15 s (864 k-points, 9 steps) on 4 vCPUs.", "r²SCAN relaxation (4 atoms, 5,324 k-points, 6 steps): 6 s on 16 vCPUs (AMD EPYC).", "r²SCAN single point with band energies (4 atoms, 1,323 k-points, bands at 522 k-points): 11 s on 4 vCPUs (Intel Xeon 6975P-C).", "Together these used 6.2 vCPU-minutes."]}}